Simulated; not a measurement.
{"formula": "HfSnO4", "space_group": "I-4m2", "property": "phonon spectrum", "method": {"name": "harmonic phonons by finite displacements in r²SCAN", "program": "The DFT code for the forces and phonopy 4.13 for the interpolation, with our own scripts for the force constants and sums", "known_error": "In our tests of r²SCAN on insulators without moments, the highest optical frequency at Γ, without any longitudinal shift, was typically 1.3% from the measured one (91 crystals) and the entropy at 298 K 1.2% (62), with nine in ten within about 6 and 4%, but one soft polar mode was 30% too low."}, "notes": ["The force constants are from frozen waves at 10 distinct wavevectors, on a superlattice that is at least 11 Å across.", "The LO–TO splitting is from Born charges and ε∞ found by perturbation theory with r²SCAN.", "The optical frequencies at Γ are without the shift of the longitudinal modes.", "The sums over the modes are given whether or not the crystal survives to each temperature, and leave out anharmonicity and thermal expansion.", "An instability between the calculated wavevectors could be missed, as could a weak one to a uniform strain.", "The Debye temperature is that of a Debye spectrum with the same mean frequency, and can lie far from the usual one, which rests on the sound waves.", "The dispersion's lines are in the reciprocal axes of the conventional cell, and run from Γ up to the wave that doubles the primitive cell. A point with * is interpolated, which is least sure for the lowest branches, and can make a real mode imaginary. At ζ = 0 the longitudinal modes have their shift for that direction.", "Wavevectors q are in the reciprocal axes of the conventional cell.", "The values leave out spin–orbit coupling.", "The remaining notes are on the crystal's structure and ground state.", "The gap in r²SCAN is typically 20 to 30% too narrow, by our tests."], "structure": {"cell": {"a": 3.962, "c": 10.615}, "sites": [["Hf", "2a", 0, 0, 0], ["Sn", "2c", 0, 0.5, 0.25], ["O", "4e", 0, 0, 0.202], ["O", "4f", 0, 0.5, 0.0521]], "relaxed_in": "r²SCAN", "starting_structure": "a calculated one from the Alexandria database"}, "values": {"has_imaginary_modes": false, "highest_frequency_cm-1": 797, "optical_frequencies_at_gamma_cm-1": [132, 132, 193, 193, 258, 273, 273, 401, 510, 534, 539, 539, 539, 721, 721], "highest_longitudinal_frequency_at_gamma_cm-1": 763, "frequencies_at_zone_boundary_cm-1": {"q = (0, 0, 1)": [40, 40, 132, 132, 154, 191, 191, 192, 276, 276, 477, 532, 537, 537, 592, 609, 721, 721], "q = (1/2, 0, 1/2)": [72, 105, 144, 172, 209, 219, 244, 255, 273, 318, 405, 460, 464, 522, 536, 720, 731, 768], "q = (1/2, 1/2, 0)": [109, 121, 159, 164, 213, 255, 263, 288, 332, 341, 403, 405, 430, 470, 633, 645, 757, 797]}, "dispersion_cm-1": {"(ζ, 0, 0)": {"ζ = 0": [0, 0, 0, 132, 133, 193, 193, 258, 273, 317, 401, 510, 534, 539, 539, 715, 721, 763], "ζ = 1/4*": [45, 63, 124, 142, 177, 212, 220, 252, 270, 327, 406, 470, 506, 523, 537, 722, 732, 767], "ζ = 1/2": [72, 109, 144, 164, 201, 242, 244, 255, 260, 320, 413, 444, 472, 521, 536, 720, 731, 768], "ζ = 3/4*": [66, 101, 141, 142, 182, 211, 216, 232, 271, 288, 455, 477, 488, 534, 541, 701, 719, 755], "ζ = 1": [40, 40, 132, 132, 154, 191, 191, 192, 276, 276, 477, 532, 537, 537, 592, 609, 721, 721]}, "(ζ, ζ, 0)": {"ζ = 0": [0, 0, 0, 132, 133, 193, 193, 258, 273, 317, 401, 510, 534, 539, 539, 715, 721, 763], "ζ = 1/8*": [38, 58, 86, 153, 155, 187, 219, 249, 278, 323, 398, 499, 509, 512, 560, 714, 735, 764], "ζ = 1/4": [82, 104, 153, 155, 200, 210, 228, 271, 283, 336, 400, 443, 472, 498, 584, 696, 755, 773], "ζ = 3/8*": [114, 123, 138, 189, 198, 240, 253, 285, 315, 342, 407, 411, 434, 482, 609, 670, 757, 791], "ζ = 1/2": [109, 121, 159, 164, 213, 255, 263, 288, 332, 341, 403, 405, 430, 470, 633, 645, 757, 797]}, "(0, 0, ζ)": {"ζ = 0": [0, 0, 0, 132, 132, 193, 193, 260, 273, 273, 510, 532, 539, 539, 539, 638, 721, 721], "ζ = 1/4*": [16, 16, 45, 132, 132, 193, 193, 254, 273, 273, 505, 528, 538, 538, 551, 636, 721, 721], "ζ = 1/2": [29, 29, 88, 132, 132, 192, 192, 237, 274, 274, 492, 529, 538, 538, 566, 628, 721, 721], "ζ = 3/4*": [37, 37, 129, 132, 132, 191, 191, 212, 275, 275, 481, 531, 538, 538, 582, 618, 721, 721], "ζ = 1": [40, 40, 132, 132, 154, 191, 191, 192, 276, 276, 477, 532, 537, 537, 592, 609, 721, 721]}}, "density_of_states": {"bin_width_cm-1": 40, "percent_of_modes": [0, 3, 7, 9, 8, 9, 11, 5, 3, 0, 7, 8, 6, 4, 3, 1, 2, 3, 7, 4]}, "mean_frequency_cm-1": 368, "mean_frequency_by_element_cm-1": {"Hf": 173, "Sn": 218, "O": 454}, "debye_temperature_of_the_mean_frequency_K": 705, "widest_gap_cm-1": 56, "branch_groups": [{"branches": 10, "range_cm-1": [0, 342], "kinetic_energy_percent": {"O": 43, "Hf": 29, "Sn": 28}}, {"branches": 8, "range_cm-1": [398, 797], "kinetic_energy_percent": {"O": 96}}], "zero_point_energy_meV_per_atom": 68.4, "vibrational_free_energy_meV_per_atom": {"50 K": 68, "100 K": 67, "200 K": 58, "298 K": 41, "600 K": -44, "1000 K": -213}, "vibrational_entropy_J_per_K_mol_atoms": {"50 K": 1.2, "100 K": 4.7, "200 K": 12.6, "298 K": 19.3, "600 K": 34.2, "1000 K": 46.3}, "isochoric_heat_capacity_J_per_K_mol_atoms": {"50 K": 2.8, "100 K": 7.9, "200 K": 14.9, "298 K": 18.8, "600 K": 23.0, "1000 K": 24.2}, "isochoric_specific_heat_at_298_K_J_per_g_K": 0.312, "mean_on_site_force_constant_N_per_m": {"Hf": 421, "Sn": 425, "O": 233}, "rms_displacement_along_one_axis_at_298_K_Å": {"Hf": 0.06, "Sn": 0.06, "O": 0.085}, "rms_displacement_along_one_axis_at_0_K_Å": {"Hf": 0.027, "Sn": 0.029, "O": 0.056}, "rms_displacement_by_axis_at_298_K_Å": {"Hf": {"c": 0.059, "perpendicular to c": 0.06}, "Sn": {"c": 0.059, "perpendicular to c": 0.06}, "O": {"c": 0.072, "perpendicular to c": 0.09}}}, "ground_state": {"method": "r²SCAN", "program": "dft", "energy_above_hull_meV_per_atom": 75, "magnetic_order": "none"}, "notes_on_the_results": {"notes": ["The zone's boundary is listed only where a wave doubles the cell. The softest mode there has 52% of its kinetic energy on Hf, 32% on Sn and 16% on O, and moves the atoms mostly perpendicular to c.", "The remaining notes are on the crystal's structure and ground state.", "Another structure of this formula, one from Alexandria in space group I4_1md, lies 26 meV per atom below the crystal."]}, "run_times": {"this_property": ["r²SCAN single point, 60 runs: from 8 s (6 atoms, 128 k-points) to 40 s (24 atoms, 32 k-points) on 4 vCPUs (AMD EPYC), summing to 26 min.", "r²SCAN DFPT permittivity and Born charges with their ground state (6 atoms, 128 k-points, further k-points of its own for the field's response): 11 s on 4 vCPUs (AMD EPYC).", "phonopy, phonon spectrum and thermal properties from given force constants (6 atoms): 3 s on 4 vCPUs (AMD EPYC).", "phonopy, phonon density of states from given force constants (6 atoms): 2 s on 4 vCPUs (AMD EPYC).", "phonopy, phonon dispersion from given force constants (6 atoms): 1 s on 4 vCPUs (AMD EPYC).", "Together these used 1.7 vCPU-hours."]}}